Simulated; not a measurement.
{"formula": "Mn2GeS4", "space_group": "Pnma", "property": "Bader charges", "method": {"name": "r²SCAN, with Bader's analysis of the density", "program": "our DFT code", "known_error": "In our tests on over 100 crystals, our DFT code's and VASP's mean charges of an element differed by 0.01 e in the median, and by about 0.3 e at most, in perchlorates, where our DFT code's match a calculation with all the electrons."}, "notes": ["A Bader charge is not an oxidation state: in a salt it's usually smaller, and in an alloy it also counts how the atoms share the space.", "Our own script averages the atoms' charges, and gives any maximum of the density on a bond between two like atoms of a non-metal or metalloid to those atoms.", "The remaining notes are on the crystal's structure and ground state.", "r²SCAN can choose the wrong magnetic order, or give one to a crystal that really has none."], "caution": "The crystal's structure or ground state is in some doubt; see the notes after the results.", "values": {"mean_charges_e": {"Mn": 1.3, "Ge": 1.43, "S": -1.01}, "mean_basin_volumes_Å3": {"Mn": 11.7, "Ge": 12.9, "S": 26.3}}, "structure": {"cell": {"a": 12.717, "b": 7.403, "c": 6.021}, "sites": [["Mn", "4a", 0, 0, 0], ["Mn", "4c", 0.2713, 0.25, -0.0067], ["Ge", "4c", 0.0895, 0.25, 0.4146], ["S", "4c", 0.0927, 0.25, 0.7789], ["S", "4c", 0.4298, 0.25, 0.2426], ["S", "8d", 0.1677, 0.0157, 0.2495]], "relaxed_in": "r²SCAN", "starting_structure": "a measured one from the Crystallography Open Database"}, "ground_state": {"method": "r²SCAN", "program": "our DFT code", "energy_above_hull_meV_per_atom": 0, "magnetic_order": "antiferromagnetic"}, "notes_on_the_results": {"notes": ["The remaining notes are on the crystal's structure and ground state.", "The crystal's relaxation moved far from the starting structure.", "An atom of Mn has a shortest bond of 2.51 Å, against 2.28 in the starting structure. So it may have ended in a higher spin state than the real crystal's, and then the structure, moments and gap aren't the real one's.", "Without a U, the gap in r²SCAN of a compound with moments on an open d shell can be several times too narrow."]}, "run_times": {"this_property": ["Our DFT code, r²SCAN single point with Bader charges (28 atoms, 90 k-points, spin-polarised): 62 s on 16 vCPUs (AMD EPYC)."]}}